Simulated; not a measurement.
{"formula": "BaFe2AsP", "space_group": "I4mm", "property": "Bader charges", "method": {"name": "r²SCAN, with Bader's analysis of the density", "program": "our DFT code", "known_error": "In our tests on over 100 crystals, our DFT code's and VASP's mean charges of an element differed by 0.01 e in the median, and by about 0.3 e at most, in perchlorates, where our DFT code's match a calculation with all the electrons."}, "notes": ["A Bader charge is not an oxidation state: in a salt it's usually smaller, and in an alloy it also counts how the atoms share the space.", "Our own script averages the atoms' charges, and gives any maximum of the density on a bond between two like atoms of a non-metal or metalloid to those atoms.", "Electrons between the atoms, as in an electride, count as an atom's unless the density has a maximum there.", "The remaining notes are on the crystal's structure and ground state.", "r²SCAN puts the magnetic metals Cr, Fe and Co too low in energy beside many of their compounds, so one that has been made can seem unstable, most of all where that element is among its competing phases.", "In square sheets of Fe in tetrahedra, r²SCAN gives moments that are too large, and often a gap. Real crystals with such sheets are mostly metals, with smaller moments or, as in FeSe and LiFeAs, no magnetic order.", "r²SCAN can give a metal moments that are too large, or that the real one lacks, and can choose the wrong order."], "caution": "The crystal's structure or ground state is in some doubt; see the notes after the results.", "values": {"mean_charges_e": {"Ba": 1.34, "Fe": 0.54, "As": -1.15, "P": -1.26}, "mean_basin_volumes_Å3": {"Ba": 26.0, "Fe": 12.8, "As": 26.3, "P": 24.2}}, "structure": {"cell": {"a": 3.97, "c": 12.964}, "sites": [["Ba", "2a", 0, 0, 0], ["Fe", "4b", 0, 0.5, 0.2421], ["As", "2a", 0, 0, 0.3505], ["P", "2a", 0, 0, 0.6482]], "relaxed_in": "r²SCAN", "starting_structure": "a calculated one from the Open Quantum Materials Database"}, "ground_state": {"method": "r²SCAN", "program": "our DFT code", "energy_above_hull_meV_per_atom": 5, "magnetic_order": "antiferromagnetic"}, "notes_on_the_results": {"notes": ["The remaining notes are on the crystal's structure and ground state.", "In its magnetic order, a distortion strains the crystal by up to 2.1%, which is averaged out in the structure that is given."]}, "run_times": {"this_property": ["Our DFT code, r²SCAN single point with Bader charges (10 atoms, 480 k-points, spin-polarised): 64 s on 16 vCPUs (AMD EPYC)."]}}